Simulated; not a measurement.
{"formula": "K3TlI4", "space_group": "I4/mmm", "property": "relaxed structure and formation energy", "method": {"name": "r²SCAN+rVV10", "program": "our DFT code"}, "notes": ["A learned potential took the relaxation's first steps, and DFT finished it. No distortion of lower symmetry was looked for, except any that an order of spins or orbitals brings, so the crystal may be unstable against one.", "The values with spin–orbit coupling rest on a further run, with no atom moved. All the others leave it out. In our tests on six compounds, our DFT code and VASP differed by 0.01 eV per atom on average in the coupling's effect on the formation energy.", "The hull is built from a list of measured and predicted phases of these elements, in the same method. Most of those were relaxed by a learned potential and then loosely by DFT, which in a few left the potential's cell as it was.", "Without spin–orbit coupling, which lowers free atoms of Tl, Pb, Bi and Po, the cohesive energy is too high.", "A label such as K1 counts that element's sites, in the structure's order.", "The formation energy is relative to bcc K, hcp Tl and solid I₂.", "Our list of phases has no other structure of this formula, so none was compared.", "Without spin–orbit coupling, the gap in r²SCAN+rVV10 of a halide of Tl or Pb is typically about 10% too narrow.", "With spin–orbit coupling a gap in r²SCAN+rVV10 is usually too narrow, so it needn't be nearer the real one than the gap without."], "structure": {"cell": {"a": 6.99, "c": 13.997}, "sites": [["K", "2a", 0, 0, 0], ["K", "4d", 0, 0.5, 0.25], ["Tl", "2b", 0, 0, 0.5], ["I", "4c", 0, 0.5, 0], ["I", "4e", 0, 0, 0.2497]], "relaxed_in": "r²SCAN+rVV10", "before_relaxation": {"source": "a calculated one from the Alexandria database", "space_group": "I4/mmm", "cell": {"a": 7.138, "c": 14.317}, "sites": [["K", "2a", 0, 0, 0], ["K", "4d", 0, 0.5, 0.25], ["Tl", "2b", 0, 0, 0.5], ["I", "4c", 0, 0.5, 0], ["I", "4e", 0, 0, 0.2504]]}}, "values": {"formation_energy_eV_per_atom": -1.446, "energy_above_hull_meV_per_atom": 5, "cohesive_energy_eV_per_atom": 2.81, "band_gap_eV": 3.27, "gap_is_direct": true, "least_direct_gap_eV": 3.27, "density_g_per_cm3": 4.03, "volume_Å3_per_atom": 42.74, "magnetic_order": "none", "formation_energy_with_spin_orbit_eV_per_atom": -1.414, "band_gap_with_spin_orbit_eV": 2.69, "least_direct_gap_with_spin_orbit_eV": 2.69, "dimensions_of_bonding": 3, "is_polar": false, "nearest_neighbours_Å": {"K–I": 3.49, "Tl–I": 3.49}, "neighbours": {"K1": "6 I (4 at 3.49 and 2 at 3.50 Å) [KI₆ octahedron]", "K2": "6 I (4 at 3.49 and 2 at 3.50 Å) [KI₆ octahedron]", "Tl": "6 I (4 at 3.49 and 2 at 3.50 Å) [TlI₆ octahedron]", "I1": "4 K (2 at 3.49 and 2 at 3.50 Å) and 2 Tl at 3.49 Å", "I2": "5 K (4 at 3.49 and 1 at 3.50 Å) and 1 Tl at 3.50 Å"}, "lowest_mixture_of_other_formulas": [{"formula": "KI", "space_group": "Fm-3m", "share_of_atoms": 0.75, "formation_energy_eV_per_atom": -1.693, "structure_is_from": "the Materials Project"}, {"formula": "TlI", "space_group": "Cmcm", "share_of_atoms": 0.25, "formation_energy_eV_per_atom": -0.724, "structure_is_from": "the Materials Project"}], "energy_above_that_mixture_meV_per_atom": 5}, "notes_on_the_results": {"notes": ["Through its 6 I, Tl shares corners with 4 Tl (Tl–I–Tl 180°). That count leaves out K.", "The relaxed crystal is itself among the listed phases, one from Alexandria.", "No moments survive from a start with parallel spins.", "The band gap is direct, at the zone-boundary point k = (0.5, 0.5, 0). The valence bands are as high at the zone-boundary point k = (0.5, 0.5, 0.5), to within 0.01 eV. Here k is in the reciprocal axes of the conventional cell."], "on_the_method": {"known_error": "On compounds with a large volume per atom in our tests, it missed measured formation enthalpies by 0.06 eV per atom and volumes by 1.7% on average. Its competing phases and elements may have used any of our builds. Put on one zero, their energies agreed within 0.13 meV per atom in nine of ten, but about one magnetic run in fifty ended in another state."}}, "run_times": {"relaxation_and_ground_state": ["The learned potential PET-MAD, first guess at the structure, which DFT may not use (8 atoms): 10 s on 4 vCPUs (Intel Xeon).", "Our DFT code, r²SCAN+rVV10 single point, 2 runs (8 atoms): 4 s (16 k-points) and 11 s (32 k-points, spin-polarised) on 4 vCPUs.", "Our DFT code, r²SCAN+rVV10 relaxation (8 atoms, 32 k-points, 5 steps): 14 s on 4 vCPUs (Intel Xeon).", "Our DFT code, r²SCAN+rVV10 relaxation (8 atoms, 147 k-points, 3 steps): 9 s on 16 vCPUs (Intel Xeon).", "Our DFT code, r²SCAN+rVV10 single point with band energies, 2 runs (8 atoms, 32 k-points): 13 s (bands at 42 k-points) and 14 s (bands at 27 k-points) on 4 vCPUs.", "Our DFT code, r²SCAN+rVV10+SOC single point with band energies, 2 runs (8 atoms, 16 k-points): 3 s (bands at 8 k-points) and 6 s (with a search for the band edges over many further k-points) on 16 vCPUs (AMD EPYC).", "Together these used 9.2 vCPU-minutes."]}}